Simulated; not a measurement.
{"formula": "La8AsP3S4", "space_group": "R-3m", "property": "orbital make-up of the electronic states", "method": {"name": "r²SCAN+rVV10, with Löwdin's projections of the states", "program": "our DFT code", "known_error": "In our tests on 61 crystals, our DFT code and VASP agreed within 0.05 eV on a centre and 1 point on a share nine times in ten, but another choice of orbitals often changes a share by 10 to 60% of itself, and typically moves a centre by 0.1 eV, or by 0.3 for an early metal's d and 0.7 for a metal's p."}, "notes": ["Our DFT code projects the states on free atoms' orbitals, made orthogonal by Löwdin's method, and our own script averages over energy, so counts and shares are approximate.", "A shell's centre is the mean energy of the middle 80% of its filled states, over all its element's atoms, and its marks are the means around their 10% and 90% points. Its count includes its share of the bonds, so a formally empty shell has one too.", "Energies are from the Fermi level, and states are counted down to −12 eV, or −17 for La 5d, As 4s, As 4p, P 3p and S 3p. A shell may have gaps between its marks, so its centre is a mean and needn't be a level. Weight in a distant band can pull a mark far out, and the centre too.", "Densities of states are of both spins, and are converged to about 5%, except beside narrow peaks and in dips. Those at the Fermi level are averaged over about 0.1 eV, so beside a steep edge they take in its tail.", "The rest of the states lies in shells that aren't named, such as most elements' outer s, or in no orbital, as between the atoms. Most metals' empty p shells aren't projected on, so their neighbours' counts and shares take in part of that weight.", "The d shell of La is wide enough to take in part of the neighbours' states, so its weight in the filled states and at the Fermi level can be too high.", "The f shell of La is empty in the free atom, so its count is mixed in from other states, and its weight in the filled states and at the Fermi level depends much on the projection."], "values": {"filled_shells": {"La 5d": {"electrons_per_atom": 2.0, "centre_eV": null, "lower_mark_eV": null, "upper_mark_eV": -0.4}, "La 4f": {"electrons_per_atom": 0.2, "centre_eV": -2.43, "lower_mark_eV": -5.1, "upper_mark_eV": -0.2}, "As 4s": {"electrons_per_atom": 1.4, "centre_eV": -10.48, "lower_mark_eV": -10.5, "upper_mark_eV": -10.4}, "As 4p": {"electrons_per_atom": 3.7, "centre_eV": -2.5, "lower_mark_eV": -3.3, "upper_mark_eV": -2.1}, "P 3p": {"electrons_per_atom": 3.8, "centre_eV": -2.57, "lower_mark_eV": -3.3, "upper_mark_eV": -2.2}, "S 3p": {"electrons_per_atom": 4.6, "centre_eV": -4.41, "lower_mark_eV": -4.9, "upper_mark_eV": -3.4}}, "states_at_the_fermi_level_per_eV_per_atom": 0.38, "mean_states_per_eV_per_atom_in_ranges_from_the_fermi_level": {"−1.5 to 0 eV": 0.17, "−0.3 to 0 eV": 0.35, "0 to 0.3 eV": 0.37, "0 to 1.5 eV": 0.67}, "shares_at_the_fermi_level_percent": {"La 5d": 74, "La 4f": 13, "S 3p": 4, "P 3p": 3, "As 4p": 1, "the rest": 5}, "states_at_the_fermi_level_per_eV_per_atom_of_its_element": {"La 5d": 0.57, "La 4f": 0.097, "As 4s": 0.001, "As 4p": 0.081, "P 3p": 0.07, "S 3p": 0.055}}, "structure": {"cell": {"a": 8.465, "c": 20.647}, "sites": [["La", "6c", 0, 0, 0.2517], ["La", "18h", 0.1649, 0.8351, 0.5842], ["As", "3a", 0, 0, 0], ["P", "9e", 0.5, 0, 0], ["S", "3b", 0, 0, 0.5], ["S", "9d", 0.5, 0, 0.5]], "relaxed_in": "r²SCAN+rVV10", "starting_structure": "a calculated one from the Alexandria database"}, "ground_state": {"method": "r²SCAN+rVV10", "program": "our DFT code", "energy_above_hull_meV_per_atom": 3, "magnetic_order": "none"}, "notes_on_the_results": {"notes": ["Part of La 5d lies far down, among the s bands, which pull its lower mark down to −8.9 eV, and can pull its centre too, which comes out at −3.24 eV, so neither is given as a value.", "Within 1.5 eV of the Fermi level the density of states, per eV and atom and averaged over about 0.1 eV, is highest (1.08) at the upper end of that range. Unaveraged, it is under 0.002, as in a gap or a very light band, from about −1.81 to −1.36 eV."]}, "run_times": {"this_property": ["Our DFT code, r²SCAN+rVV10 single point with density of states (16 atoms, 5×5×5 k-mesh, 10×10×10 k-mesh for the density of states): 57 s on 16 vCPUs (AMD EPYC)."]}}